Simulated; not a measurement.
{"formula": "RhIn6Bi2", "space_group": "P-62m", "property": "electric field gradients and quadrupole couplings", "method": {"name": "r²SCAN+rVV10", "program": "dft", "known_error": "In our tests on 74 crystals, 83 quadrupole couplings of various elements lay typically 10% from the measured ones, and within 25% four times in five, though small ones can be far off."}, "notes": ["The gradients are for atoms at rest. Vzz is the tensor's principal value of largest size. A coupling is the size of eQVzz/h, for the isotope's tabulated quadrupole moment Q (Stone, IAEA, INDC(NDS)-0833, 2021, and for Bi arXiv:2503.19488). A site's number counts its element's sites in the structure's order. The gradients are calculated with harder PAW data than usual, which can change the gradients at elements other than Bi by about a tenth.", "Spin–orbit coupling is left out, which can move the gradients at and beside In and Bi. In our tests it moved some heavy elements' by next to nothing, and Bi's in Bi₂Se₃ by over half.", "At Rh, In1 and In2, a coarser mesh of k-points may change the gradient by up to a quarter, or by 0.04 × 10²¹ V/m² where it is small."], "caution": "Some of these results are doubtful; see the notes after them.", "structure": {"cell": {"a": 7.919, "c": 4.228}, "sites": [["Rh", "1a", 0, 0, 0], ["In", "3f", 0.355, 0, 0], ["In", "3g", 0.7683, 0, 0.5], ["Bi", "2d", "1/3", "2/3", 0.5]], "relaxed_in": "r²SCAN+rVV10", "starting_structure": "a calculated one from the Alexandria database"}, "values": {"sites": {"Rh": {"Vzz_1e21_V_per_m2": 3.6, "asymmetry": 0.0}, "In1": {"Vzz_1e21_V_per_m2": -14.2, "asymmetry": 0.31, "isotope": "115In", "quadrupole_coupling_size_MHz": 265, "highest_NQR_line_MHz": 43.8}, "In2": {"Vzz_1e21_V_per_m2": -8.51, "asymmetry": 0.94, "isotope": "115In", "quadrupole_coupling_size_MHz": 159, "highest_NQR_line_MHz": 24.5}, "Bi": {"Vzz_1e21_V_per_m2": -8.79, "asymmetry": 0.0, "Vzz_axis": "along c", "isotope": "209Bi", "quadrupole_coupling_size_MHz": 89.7, "highest_NQR_line_MHz": 15.0}}}, "ground_state": {"method": "r²SCAN+rVV10", "program": "dft", "energy_above_hull_meV_per_atom": 77, "magnetic_order": "none"}, "notes_on_the_results": {"notes": ["At Bi, a coarser mesh of k-points changes the gradient by 11%.", "By Löwdin's projections, Bi's p orbital along the axis of Vzz holds 1.10 electrons, and the two across it 1.03 each on average. These counts move charge from anions to cations, so they compare only between sites with like neighbours, and to about 0.03 electron. In our tests an imbalance of under 0.2 electron followed the gradient poorly.", "Where the asymmetry is near 1, Vzz's sign and axis say little."]}, "run_times": {"this_property": ["r²SCAN+rVV10 single point with electric field gradients, 2 runs (9 atoms, 800 eV cutoff): 36 s (960 k-points) and 63 s (2,299 k-points) on 16 vCPUs (AMD EPYC).", "r²SCAN+rVV10 single point (9 atoms, 588 k-points): 47 s on 4 vCPUs (AMD EPYC).", "Together these used 30 vCPU-minutes."]}}